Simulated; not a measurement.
{"formula": "TlCoZrSe3", "space_group": "P2_1/m", "property": "altermagnetism and spin splitting", "method": {"name": "r²SCAN+rVV10", "program": "dft", "known_error": "Its classing of a given order agreed with a second analysis for all 137 antiferromagnets in our tests, so it is as sure as the calculated order and structure."}, "notes": ["These values belong to the calculated collinear order, which may well not be the real one, and another order would have others.", "In the calculated order, spins are opposed in all of the Co–Co pairs at 2.77 Å and in none at 3.80 Å. The real crystal's pattern can be another.", "The values leave out spin–orbit coupling.", "The remaining notes are on the crystal's structure and ground state.", "r²SCAN's large moments can open a gap in a chalcogenide or pnictide of Fe, Co or Ni that is really a metal, as FeSe is, though a real gap may also be over twice as wide.", "r²SCAN+rVV10 can choose the wrong magnetic order, or give one to a crystal that really has none.", "r²SCAN puts the magnetic metals Cr, Fe and Co too low in energy beside many of their compounds, so this crystal's energy above the hull may be too high."], "values": {"is_altermagnet": false, "largest_spin_moment_within_a_sphere_μB": 1.82}, "structure": {"cell": {"a": 8.646, "b": 3.804, "c": 9.586, "beta": 111.7}, "sites": [["Tl", "2e", 0.2384, 0.25, 0.2554], ["Co", "2e", 0.0786, 0.25, 0.6079], ["Zr", "2e", 0.6969, 0.25, 0.1657], ["Se", "2e", 0.0984, 0.25, 0.8656], ["Se", "2e", 0.5376, 0.25, 0.8557], ["Se", "2e", 0.7786, 0.25, 0.458]], "relaxed_in": "r²SCAN+rVV10", "starting_structure": "a calculated one from the Alexandria database"}, "ground_state": {"method": "r²SCAN+rVV10", "program": "dft", "energy_above_hull_meV_per_atom": 5, "magnetic_order": "antiferromagnetic"}, "notes_on_the_results": {"notes": ["It isn't an altermagnet, since a translation takes one spin's atoms to the other's, which makes the two spins' bands the same at every k-point. None of the orders that were searched is one."]}}